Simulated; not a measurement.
{"formula": "Sr2NH", "space_group": "Fd-3m", "property": "effective masses", "method": {"name": "r²SCAN without spin–orbit coupling or phonons, as the bare bands' conductivity masses, averaged over each edge's carriers at 300 K", "program": "The DFT code and BoltzTraP2 26.3.1", "known_error": "We have no test on bands as narrow as its holes', whose masses depend strongly on the functional, and whose real carriers often hop as small polarons, while in our tests the electrons' masses of 12 semiconductors were 8% off HSE06's."}, "notes": ["The distance to the next band is the least at one k-point, among the states within 0.1 eV of the edge.", "The remaining notes are on the crystal's structure and ground state.", "The gap in r²SCAN is typically 20 to 30% too narrow, by our tests."], "structure": {"origin_choice": 2, "cell": {"a": 10.798}, "sites": [["Sr", "32e", 0.2391, 0.2391, 0.2391], ["N", "16c", 0, 0, 0], ["H", "16d", 0.5, 0.5, 0.5]], "relaxed_in": "r²SCAN", "starting_structure": "a calculated one from the Open Quantum Materials Database"}, "values": {"electron_mass_mₑ": 0.98, "electron_density_of_states_mass_mₑ": 2.3, "effective_density_of_conduction_states_at_300_K_per_cm3": 8.6e+19, "conduction_bottom_at": "L", "distance_to_the_next_conduction_band_eV": 0.37, "hole_mass_mₑ": 12, "hole_density_of_states_mass_mₑ": 17, "effective_density_of_valence_states_at_300_K_per_cm3": 1.7e+21, "valence_top_at": "L", "distance_to_the_next_valence_band_eV": 0.0}, "ground_state": {"method": "r²SCAN", "program": "dft", "energy_above_hull_meV_per_atom": 0, "magnetic_order": "none"}, "run_times": {"this_property": ["r²SCAN single point with band energies (16 atoms, 3×3×3 k-mesh, bands at 16 k-points): 10 s on 4 vCPUs (Intel Xeon).", "r²SCAN single point with band energies, 4 runs (16 atoms, 3×3×3 k-mesh): from 12 s (bands at 64 k-points) to 16 s (bands at 320 k-points) on 16 vCPUs, summing to 53 s.", "BoltzTraP2, band interpolation and Boltzmann transport (16 atoms, 11 bands, 136 irreducible k-points): 7 s on 4 vCPUs (AMD EPYC).", "Together these used 15 vCPU-minutes."]}}